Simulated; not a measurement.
{"formula": "YCo6Si6", "space_group": "P6/mmm", "property": "optical response and colour of a metal", "method": {"name": "r²SCAN", "program": "dft", "known_error": "In our tests on 21 metals, its reflectance near 633 nm missed the measured one by 4 percentage points in the median, but by 19 to 28 in copper, TiN and AuAl₂, and in an earlier test by 38 in VN."}, "notes": ["The spectrum is that of independent particles, without local fields or spin–orbit coupling. The free electrons' damping isn't calculated, but taken as 0.1 eV. The transitions between bands are smeared by 0.1 eV, and their lifetimes, which would smooth peaks and dips, are left out.", "A reflectance is a flat surface's at normal incidence, and the colour is that of its mirror reflection in daylight. They and ε are means over polarisations. The film is free-standing and has that mean ε, and the sunlight is AM1.5G. The sphere is far smaller than the wavelength, and a value for a range is a mean over photon energy. The dip is the lowest clear local minimum from 390 to 750 nm, and its place is only rough.", "The lowest plasmon is taken as the first energy at which ε₁ rises through zero with an ε₂ under 2, or under 5 if that zero is sharp. The strongest peak of energy loss can lie far higher. Over 8 eV ε₁ often grazes zero, so the plasmon can be many eV wide, and another zero could have counted. Its energy hasn't been tested against measurement.", "The remaining notes are on the crystal's structure and ground state.", "r²SCAN puts the magnetic metals Cr, Fe and Co too low in energy beside many of their compounds, so one that has been made can seem unstable, most of all where that element is among its competing phases."], "structure": {"cell": {"a": 4.903, "c": 7.553}, "sites": [["Y", "1a", 0, 0, 0], ["Co", "6i", 0.5, 0, 0.2526], ["Si", "2c", "1/3", "2/3", 0], ["Si", "2d", "1/3", "2/3", 0.5], ["Si", "2e", 0, 0, 0.3491]], "relaxed_in": "r²SCAN", "starting_structure": "a guess, made by putting other elements into a known structure and scaling its cell"}, "values": {"unscreened_plasma_energy_of_free_electrons_eV": 3.62, "least_unscreened_plasma_energy_over_polarisations_eV": 1.95, "polarisation_of_plasmon_and_onset": "along c", "lowest_plasmon_eV": 20.3, "interband_onset_eV": null, "reflectance_percent": {"450 nm": 47, "550 nm": 32, "633 nm": 42, "650 nm": 46}, "permittivity_at_633_nm": {"ε1": 0.09, "ε2": 10}, "dip_in_reflectance": {"wavelength_nm": 560, "reflectance_percent": 32}, "interband_ε2": {"0.5 eV": 57, "0.75 eV": 28, "1 eV": 21, "1.25 eV": 21, "1.5 eV": 27, "2 eV": 9.2, "3 eV": 18, "5 eV": 14}, "colour_CIELAB": {"L*": 66, "a*": 11, "b*": -13, "C*": 17}, "sunlight_absorbed_by_an_opaque_piece_percent": 47, "daylight_through_a_10_nm_film_percent": 43, "width_of_hyperbolic_range_eV": 0.38, "absorption_of_a_small_sphere_in_water_um2_per_um3": {"400 to 700 nm": 12, "700 to 1350 nm": 4.7}, "mean_interband_ε2_from_800_to_2500_nm": 28}, "ground_state": {"method": "r²SCAN", "program": "dft", "energy_above_hull_meV_per_atom": 168, "magnetic_order": "none"}, "notes_on_the_results": {"notes": ["The free electrons' plasma energy is 3.62 eV (1.9 across c and 5.6 along c). The plasmon is given for light polarised along c, where the crystal conducts best. That polarisation's ε₁ first rises through zero at 1.98 eV, but with an ε₂ of 8.8 that is too damped to count as a plasmon. The lowest zero that is sharp, or has little loss, is the plasmon at 20.30 eV.", "Up to 8 eV, the mean ε₂ of the transitions between bands has local peaks of 27 at 1.4 eV, 19 at 2.9 eV and 15 at 5.4 eV. For light polarised along c, the ε₂ of the transitions between bands is already over 1 at 0.3 eV, the lowest energy that is looked at, so no onset is given. A clear window, in which it stays under 1 just above the plasmon, is looked for only where the plasmon lies under 5 eV.", "At 633 nm, by axis, ε is 0.36 + 11i across c and −0.45 + 8.9i along c.", "Between 0.5 and 5 eV, a small sphere of it in water absorbs with its most prominent peak at 1.99 eV, where its cross-section for each volume is 19 μm² per μm³ and ε is 0.18 + 8.8i for the polarisation that absorbs most. By 5 eV that cross-section has risen further, to 28. The sphere's plasmon needs ε₁ near −3.5 and a small ε₂.", "From 0.66 eV to 1.04 eV the crystal is hyperbolic: ε₁ is negative for one polarisation and positive for another, and in both larger in size than ε₂. The loss matters least at 0.92 eV, where ε is 25 + 19i across c and −63 + 27i along c. Its lower end is set by the positive ε₁, and just beyond it ε is 20 + 20i across c. Its upper end is set by the positive ε₁, and just beyond it ε is 24 + 25i across c."]}, "run_times": {"this_property": ["r²SCAN single point with independent-particle optics (13 atoms, 486 k-points, 156 bands, k·p interpolation between the k-points): 2.0 min on 4 vCPUs (AMD EPYC)."]}}